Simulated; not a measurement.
{"formula": "RbLiIrCl6", "space_group": "P312", "property": "band gap", "method": {"name": "HSE06, without phonons or spin–orbit coupling", "program": "The DFT code (and the DFT code for the ground state's spin–orbit coupling)", "known_error": "In our one test on a magnet of a 4d or 5d metal HSE06's gap was about 2 eV wider than the measured one, and in 44 magnetic insulators of 3d metals it missed by 0.7 eV on average."}, "notes": ["HSE06 with spin–orbit coupling isn't set up here for magnets.", "Spin–orbit coupling, which is left out, may change this gap.", "An atomic sphere holds only a third to three quarters of a 4d or 5d ion's spin.", "The remaining notes are on the crystal's structure and ground state.", "The ground state's two gaps alone don't show whether spin–orbit coupling has inverted the bands.", "The magnetic orders were compared without spin–orbit coupling, which is strong on Ir, and can change which is lowest.", "r²SCAN+rVV10 can choose the wrong magnetic order, or give one to a crystal that really has none."], "caution": "The crystal's structure or ground state is in some doubt; see the notes after the results.", "values": {"band_gap_eV": 1.27, "gap_type": "direct", "valence_top_at": "M", "conduction_bottom_at": "M", "least_direct_gap_eV": 1.27, "band_gap_with_spin_orbit_eV": null, "sizes_of_the_largest_moments_within_atomic_spheres_μB": {"Ir": 0.59}}, "structure": {"cell": {"a": 6.262, "c": 7.297}, "sites": [["Rb", "1a", 0, 0, 0], ["Li", "1d", "1/3", "2/3", 0.5], ["Ir", "1f", "2/3", "1/3", 0.5], ["Cl", "6l", 0.3732, 0.022, 0.685]], "relaxed_in": "r²SCAN+rVV10", "starting_structure": "a calculated one from the Alexandria database"}, "ground_state": {"method": "r²SCAN+rVV10", "program": "The DFT code, and the DFT code for spin–orbit coupling, in r²SCAN's locally collinear form", "energy_above_hull_meV_per_atom": 63, "band_gap_eV": 0.15, "band_gap_with_spin_orbit_eV": 0.45, "magnetic_order": "ferromagnetic", "kind_of_order_is_decided_in_this_method": false}, "notes_on_the_results": {"notes": ["Both edges belong to the minority spin.", "The remaining notes are on the crystal's structure and ground state.", "The magnetic order is undecided, since the lowest states are too close to rank with confidence.", "A distortion to a lower symmetry strains the crystal by up to 1.1% and shifts atoms by up to 0.06 Å, which is averaged out in the structure that is given.", "Spin–orbit coupling takes the ground state's largest spin moment from 0.53 to 0.05 μB.", "The two runs' gaps are 0.45 eV with the coupling and 0.17 eV without it. The gap with the coupling is given as it stands, so its difference from the ground state's own gap includes the change of PAW data. The spins' common axis was held where it started, and another may be lower in energy.", "With spin–orbit coupling, Ir's spin density can point many ways within each atom, and r²SCAN has no unique form for that. The run with it takes the locally collinear form, which follows the spin's direction at each point. The gap and Ir's spin can depend strongly on that choice, and on the code. The projected form, which is the DFT code's default and takes only the spin along one axis, tends to give narrower gaps, and the multicollinear form wider ones. None is known to be the most accurate."]}, "run_times": {"this_property": ["HSE06 single point with band energies, 2 runs (9 atoms, 32 k-points, spin-polarised): 47 s (bands at 4 k-points) and 56 s (bands at 5 k-points) on 16 vCPUs (Intel Xeon)."]}}